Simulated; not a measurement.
{"material": "amorphous SiO₂/largely crystalline HfO₂ with an oxide layer of 75% W and 25% Nb", "family": "dipole layers between amorphous silica and largely crystalline hafnia", "design": {"dopant": "W", "codopant": "Nb", "share": 25}, "added_cations_1e14_per_cm2": {"Nb": 1.81, "W": 5.44}, "method": "Learned potentials made this structure. NEP89 quenched the two films, and PET-MAD relaxed them, and then, with every mass set to 25 u, melted the middle of the stack at 5000 K, held it at 3200 K for 4.5 ps, cooled it to 1400 K in 9 ps and then to 100 K, and relaxed it. r²SCAN at 500 eV (PAW, Γ point, dipole correction) then relaxed it for up to 12 steps, towards 0.12 eV/Å. Atoms tagged 0 stayed where the potentials put them, and those tagged 2 moved as one body. The undoped stacks' and crystalline oxides' values were calculated beforehand in the DFT code, with the same PAW files. A threshold shift is the vacuum step of a blank, which is the same stack with a layer of HfO₂, less this stack's.", "check_against_measurements": "This method missed its check: for six elements, differences between mean shifts were 0.32 V off, where 0.25 was allowed and predicting no change gives 0.44. That supports a large change's direction, and not its size. The other quantities are unchecked. No measured shift was compared for Nb. No measured shift was compared for W.", "limits": "There is no silicon channel, gate metal or fixed charge, and the layer was put at the interface by hand. The potentials have no explicit long-range electrostatics. PET-MAD's energies favour large dipoles more than r²SCAN's do, so it probably exaggerates differences between layers. The slab's free faces can set its gap. The melt's height is fixed by an assumed volume for each oxide, which the added thickness mostly repeats.", "note": "This is one small glass. Its step scatters from glass to glass by 0.6 to 1.2 V, depending on the layer, so only the mean of many is a prediction. A state's shares are as the DFT code divides it among the atoms, and another division would give other shares.", "zero_of_the_shifts": "The blank only adds HfO₂ to HfO₂, which should shift nothing, yet its vacuum step lies 0.26 ± 0.05 V from that of the stack with no layer, for an unknown cause. So the zero of these shifts is unsure by about that much, and those from the blank were mostly more negative than the measured ones. This layer's mean shift is negative from the blank and positive from the stack with no layer, so the calculation doesn't show which way it moves a threshold.", "threshold_shift_of_all_cells_V": {"mean": -0.154, "standard_error": 0.077, "cells": 127, "mean_from_the_stack_with_no_layer": 0.11}, "r2SCAN": {"vacuum_step_hafnia_less_silica_eV": -1.608, "slab_gap_eV": 3.039, "highest_filled_state_shares": {"Si": 0.0, "O": 0.95, "Hf": 0.05, "W": 0.0, "Nb": 0.0}, "lowest_empty_state_shares": {"Si": 0.0, "O": 0.35, "Hf": 0.01, "W": 0.39, "Nb": 0.25}, "threshold_shift_V": -0.309, "largest_force_left_eV_per_angstrom": 0.291, "dopants": {"Nb": {"effective_coordination_number": 4.39, "oxygen_bond_angstrom": 1.888, "share_of_its_oxygens_on_Si": 0.0, "share_of_its_oxygens_on_Hf": 0.2}, "W": {"effective_coordination_number": 4.24, "oxygen_bond_angstrom": 1.813, "share_of_its_oxygens_on_Si": 0.15, "share_of_its_oxygens_on_Hf": 0.38}}, "Si_O_Si_bridges": 46, "oxygens_on_one_Si": 4, "O_O_bonds": 0}, "structure_from_the_learned_potentials": {"cell_angstrom": [10.5, 10.5, 30.0], "elements": "Si Si O O Si O Si O O O O O Si O O O Si O O O O Si O O Si O O O O O Si O O O O O O Si O O Si O O O Si O O O O O O Si O Si O O O Si O Si Si O Si Si Si Si Si O Si O Si O O O O Hf O Hf O O Hf O O Hf Hf Hf O Hf Hf O Hf O O O O O O O O Hf Hf O O O Hf Hf O Hf O O O O O Hf O O Hf Hf O O O Hf O O O O O Hf O O O Hf Hf O O O O Hf Hf Hf O O O O O O O O O O O W O O O O O Nb O O W O O O O W O O W Nb W O O W O", "tags": "1110110010101001010011110011100110001110111001110010000001111010000001102221222211111211211112222121222122122211211222111121112111222122112121211111111111111111111111111111111", "positions_angstrom": [[9.842, 7.226, 12.781], [9.784, 4.532, 11.158], [9.747, 7.616, 9.719], [8.092, 8.083, 7.534], [0.218, 2.935, 8.855], [8.312, 7.752, 12.853], [3.524, 4.917, 7.559], [3.116, 3.634, 6.615], [1.741, 8.987, 9.808], [4.098, 6.416, 5.067], [3.931, 3.11, 11.036], [0.769, 2.7, 5.638], [0.264, 8.674, 10.46], [2.774, 8.664, 6.037], [2.64, 6.227, 7.2], [7.487, 1.231, 9.576], [5.498, 5.743, 5.699], [0.156, 4.314, 9.771], [1.29, 6.825, 5.111], [4.812, 10.078, 5.631], [4.305, 8.387, 10.083], [4.363, 4.501, 10.322], [10.093, 5.88, 11.955], [3.52, 0.428, 10.498], [6.309, 0.128, 5.825], [5.06, 5.32, 7.206], [5.59, 7.781, 12.401], [4.263, 5.894, 11.146], [3.323, 4.611, 9.098], [6.863, 2.955, 7.269], [2.055, 2.389, 6.594], [5.104, 1.936, 8.98], [4.202, 9.155, 19.408], [10.346, 6.828, 7.453], [1.585, 2.335, 8.152], [8.13, 5.674, 8.547], [9.878, 10.002, 10.507], [7.213, 0.77, 11.148], [5.783, 1.418, 11.516], [6.619, 6.899, 5.643], [9.984, 0.953, 11.177], [10.263, 1.848, 9.899], [6.543, 6.821, 10.223], [3.594, 10.123, 8.066], [2.75, 7.057, 5.806], [8.189, 4.59, 10.857], [5.901, 4.384, 9.764], [7.082, 9.733, 11.679], [6.418, 1.572, 5.066], [9.166, 7.465, 5.212], [8.555, 1.292, 11.885], [3.431, 10.082, 6.46], [10.021, 4.987, 5.701], [7.791, 7.989, 5.926], [2.642, 0.963, 6.096], [6.151, 4.342, 5.092], [6.517, 0.387, 7.41], [5.134, 7.266, 10.945], [0.384, 8.232, 12.031], [3.272, 9.578, 9.597], [4.547, 1.696, 10.498], [9.66, 3.036, 7.621], [7.184, 5.364, 9.847], [9.029, 7.041, 8.373], [10.364, 6.546, 5.842], [6.956, 3.012, 5.635], [6.589, 1.735, 8.296], [8.534, 3.008, 5.239], [9.867, 3.431, 6.046], [10.163, 3.389, 12.234], [6.914, 8.611, 12.857], [7.341, 9.453, 5.373], [6.04, 7.363, 24.928], [8.433, 9.112, 22.92], [3.233, 0.362, 24.875], [5.818, 4.07, 18.94], [5.711, 2.113, 23.117], [9.85, 0.359, 23.406], [6.04, 0.363, 24.928], [3.183, 9.114, 22.918], [0.455, 7.065, 19.324], [6.766, 9.104, 19.343], [1.845, 3.774, 21.219], [3.222, 2.208, 20.797], [0.462, 3.848, 19.808], [7.184, 9.112, 24.505], [1.132, 8.969, 19.397], [8.367, 1.997, 20.783], [4.598, 7.363, 23.401], [4.376, 3.877, 21.279], [2.752, 9.114, 20.794], [1.639, 8.922, 15.29], [9.113, 9.933, 19.016], [5.711, 5.612, 23.116], [3.182, 2.114, 22.919], [0.791, 0.36, 24.931], [3.182, 5.616, 22.919], [7.019, 7.322, 21.094], [8.481, 3.864, 24.88], [8.202, 5.631, 20.809], [1.936, 5.61, 24.506], [6.04, 3.864, 24.93], [0.461, 9.111, 23.118], [7.019, 6.013, 18.968], [7.185, 5.612, 24.506], [1.936, 2.11, 24.506], [9.589, 5.317, 19.308], [7.185, 2.112, 24.506], [0.79, 3.861, 24.934], [3.231, 3.863, 24.874], [4.731, 2.22, 19.227], [4.308, 7.386, 21.282], [8.432, 2.114, 22.922], [5.541, 7.491, 19.648], [5.364, 7.87, 17.229], [3.232, 7.363, 24.877], [9.848, 7.36, 23.406], [4.599, 3.864, 23.402], [4.345, 0.454, 21.249], [9.56, 3.856, 21.344], [9.228, 7.416, 18.027], [3.072, 5.563, 20.828], [0.46, 5.611, 23.119], [1.688, 5.416, 19.266], [1.509, 1.112, 14.7], [9.569, 7.39, 21.001], [0.46, 2.111, 23.121], [5.603, 0.3, 19.578], [7.167, 3.785, 20.461], [1.892, 0.566, 20.578], [0.792, 7.36, 24.931], [1.937, 9.109, 24.505], [9.848, 3.86, 23.407], [1.905, 0.186, 17.551], [8.481, 7.363, 24.881], [8.482, 0.361, 24.878], [7.027, 0.423, 21.079], [8.228, 9.163, 20.787], [4.6, 0.364, 23.403], [0.472, 0.349, 19.087], [5.71, 9.114, 23.115], [9.6, 0.311, 21.293], [8.432, 5.615, 22.921], [4.579, 5.645, 19.411], [7.36, 6.744, 16.141], [7.359, 4.008, 14.435], [1.807, 3.834, 16.413], [2.11, 2.66, 18.891], [9.943, 2.15, 19.439], [10.338, 6.963, 14.329], [6.54, 9.079, 14.38], [3.045, 3.064, 17.289], [4.413, 4.178, 17.329], [7.387, 1.44, 18.842], [2.007, 3.517, 13.566], [4.195, 9.684, 15.46], [2.66, 6.337, 14.97], [8.284, 3.455, 15.747], [5.742, 0.063, 17.358], [7.805, 9.415, 16.575], [0.671, 2.482, 13.559], [1.13, 6.986, 17.252], [9.944, 2.828, 14.86], [1.844, 7.251, 20.946], [3.642, 1.719, 16.246], [1.281, 7.174, 15.496], [9.938, 0.804, 17.156], [0.661, 1.044, 12.289], [8.238, 0.427, 17.467], [2.511, 0.1, 15.855], [5.832, 9.183, 16.184], [9.419, 4.986, 16.451], [7.694, 1.639, 16.17], [8.249, 6.037, 17.411], [7.258, 4.116, 17.429]]}, "structure_after_r2SCAN": {"cell_angstrom": [10.5, 10.5, 30.0], "elements": "Si Si O O Si O Si O O O O O Si O O O Si O O O O Si O O Si O O O O O Si O O O O O O Si O O Si O O O Si O O O O O O Si O Si O O O Si O Si Si O Si Si Si Si Si O Si O Si O O O O Hf O Hf O O Hf O O Hf Hf Hf O Hf Hf O Hf O O O O O O O O Hf Hf O O O Hf Hf O Hf O O O O O Hf O O Hf Hf O O O Hf O O O O O Hf O O O Hf Hf O O O O Hf Hf Hf O O O O O O O O O O O W O O O O O Nb O O W O O O O W O O W Nb W O O W O", "tags": "1110110010101001010011110011100110001110111001110010000001111010000001102221222211111211211112222121222122122211211222111121112111222122112121211111111111111111111111111111111", "positions_angstrom": [[10.038, 7.269, 12.702], [9.838, 4.587, 11.146], [9.75, 7.644, 9.703], [8.092, 8.083, 7.534], [0.222, 2.952, 8.847], [8.491, 7.737, 12.667], [3.524, 4.917, 7.559], [3.116, 3.634, 6.615], [1.763, 9.004, 9.678], [4.098, 6.416, 5.067], [4.014, 3.095, 11.049], [0.769, 2.7, 5.638], [0.316, 8.704, 10.371], [2.774, 8.664, 6.037], [2.64, 6.227, 7.2], [7.546, 1.302, 9.54], [5.498, 5.743, 5.699], [0.176, 4.346, 9.739], [1.29, 6.825, 5.111], [4.812, 10.078, 5.631], [4.309, 8.404, 10.12], [4.407, 4.503, 10.341], [10.301, 5.844, 12.029], [3.528, 0.427, 10.506], [6.309, 0.128, 5.825], [5.06, 5.32, 7.206], [5.73, 7.811, 12.38], [4.318, 5.9, 11.171], [3.369, 4.618, 9.111], [6.863, 2.955, 7.269], [2.055, 2.389, 6.594], [5.116, 1.917, 8.986], [4.872, 9.655, 19.058], [10.346, 6.828, 7.453], [1.585, 2.335, 8.152], [8.13, 5.674, 8.547], [9.957, 10.036, 10.509], [7.282, 0.747, 11.065], [5.833, 1.326, 11.493], [6.619, 6.899, 5.643], [10.034, 0.992, 11.186], [10.25, 1.868, 9.88], [6.536, 6.856, 10.164], [3.594, 10.123, 8.066], [2.75, 7.057, 5.806], [8.246, 4.757, 10.906], [5.952, 4.377, 9.799], [7.203, 9.654, 11.38], [6.418, 1.572, 5.066], [9.166, 7.465, 5.212], [8.582, 1.239, 11.889], [3.431, 10.082, 6.46], [10.021, 4.987, 5.701], [7.791, 7.989, 5.926], [2.642, 0.963, 6.096], [6.151, 4.342, 5.092], [6.517, 0.387, 7.41], [5.165, 7.284, 10.952], [0.568, 8.23, 11.901], [3.293, 9.586, 9.586], [4.585, 1.671, 10.506], [9.66, 3.036, 7.621], [7.2, 5.4, 9.855], [9.029, 7.041, 8.373], [10.364, 6.546, 5.842], [6.956, 3.012, 5.635], [6.589, 1.735, 8.296], [8.534, 3.008, 5.239], [9.867, 3.431, 6.046], [10.116, 3.334, 12.123], [7.12, 8.623, 12.636], [7.341, 9.453, 5.373], [6.749, 7.866, 24.551], [9.141, 9.615, 22.544], [3.942, 0.866, 24.499], [6.431, 4.553, 18.653], [6.42, 2.616, 22.74], [10.558, 0.862, 23.029], [6.748, 0.866, 24.552], [3.892, 9.617, 22.542], [1.142, 7.572, 18.937], [7.444, 9.599, 18.998], [2.544, 4.268, 20.824], [3.898, 2.695, 20.42], [1.143, 4.345, 19.42], [7.893, 9.615, 24.129], [1.798, 9.47, 19.07], [9.051, 2.502, 20.411], [5.307, 7.866, 23.025], [5.091, 4.377, 20.869], [3.429, 9.621, 20.432], [2.061, 9.436, 14.821], [9.775, 10.382, 18.646], [6.42, 6.115, 22.739], [3.891, 2.617, 22.542], [1.5, 0.863, 24.555], [3.891, 6.119, 22.542], [7.708, 7.82, 20.748], [9.19, 4.367, 24.503], [8.89, 6.133, 20.453], [2.645, 6.113, 24.13], [6.749, 4.367, 24.553], [1.17, 9.614, 22.742], [7.694, 6.495, 18.652], [7.894, 6.115, 24.13], [2.644, 2.614, 24.13], [10.268, 5.819, 18.952], [7.894, 2.615, 24.13], [1.499, 4.364, 24.558], [3.94, 4.366, 24.498], [5.408, 2.681, 18.889], [4.988, 7.885, 20.919], [9.141, 2.617, 22.545], [6.222, 7.984, 19.295], [6.015, 8.258, 17.014], [3.941, 7.866, 24.501], [10.557, 7.864, 23.03], [5.308, 4.367, 23.025], [5.018, 0.943, 20.895], [10.272, 4.354, 20.969], [9.902, 7.886, 17.63], [3.742, 6.071, 20.453], [1.169, 6.114, 22.743], [2.359, 5.922, 18.891], [2.233, 1.59, 14.26], [10.26, 7.888, 20.626], [1.168, 2.614, 22.745], [6.277, 0.785, 19.238], [7.865, 4.268, 20.112], [2.576, 1.081, 20.181], [1.501, 7.864, 24.554], [2.646, 9.612, 24.129], [10.557, 4.363, 23.03], [2.465, 0.614, 17.158], [9.19, 7.866, 24.504], [9.19, 0.864, 24.502], [7.718, 0.923, 20.73], [8.914, 9.656, 20.426], [5.308, 0.867, 23.027], [1.103, 0.828, 18.73], [6.419, 9.617, 22.739], [10.309, 0.812, 20.902], [9.141, 6.118, 22.545], [5.228, 6.162, 19.036], [7.989, 7.129, 15.814], [8.007, 4.502, 14.162], [2.537, 4.308, 15.912], [2.791, 3.169, 18.47], [10.616, 2.654, 19.05], [10.612, 7.296, 14.247], [6.949, 9.313, 14.106], [3.712, 3.532, 16.864], [5.115, 4.606, 16.971], [8.059, 1.89, 18.485], [2.126, 3.936, 12.857], [4.718, 9.986, 15.278], [3.01, 6.848, 14.4], [8.853, 3.883, 15.497], [6.371, 0.491, 17.028], [8.386, 9.828, 16.184], [1.009, 2.728, 13.28], [1.834, 7.513, 16.872], [10.555, 3.197, 14.743], [2.527, 7.746, 20.574], [4.27, 2.097, 15.924], [1.723, 7.687, 15.108], [10.519, 1.257, 16.771], [0.757, 1.114, 12.242], [8.839, 0.848, 17.101], [3.097, 0.511, 15.48], [6.418, 9.553, 15.921], [10.065, 5.364, 16.208], [8.238, 2.051, 15.83], [8.91, 6.483, 17.097], [7.882, 4.56, 17.156]]}, "run_times": ["melt and quench of 2 cells with the learned potential PET-MAD, 64 runs (175 atoms): 2,221 to 6,387 s each on 4 vCPUs (AMD EPYC, Intel Xeon).", "r²SCAN relaxation, 128 runs (175 atoms): 112 to 1,471 s each on 16 vCPUs (AMD EPYC, Intel Xeon).", "HSE06 single point, 4 runs (175 atoms): 628 to 1,194 s each on 16 vCPUs (AMD EPYC, Intel Xeon)."]}